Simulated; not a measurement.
{"formula": "Sr3AcFe2O8", "space_group": "Amm2", "property": "refractive index and optical absorption", "method": {"name": "r²SCAN+U by independent particles, moved to HSE06's gap, without excitons, local fields, phonons or spin–orbit coupling", "program": "dft", "known_error": "We have no test on magnets, and in our tests on 54 other crystals with direct gaps over 1.2 eV, it missed the refractive index measured below the gap by 3% on average."}, "notes": ["HSE06 can hold up moments and open a false gap in a compound that is really a metal, as many with one d electron or a mixed valence are.", "The onsets share the error of HSE06's gap. In our tests on 44 magnetic insulators of 3d metals, HSE06 missed the measured gap, mostly an edge of absorption, by 0.7 eV on average, and was usually too wide.", "The remaining notes are on the crystal's structure and ground state.", "In our tests on oxides, the gap in r²SCAN with a U missed measured ones by 0.5 eV on average, and was about as often too wide as too narrow.", "r²SCAN+U can choose the wrong magnetic order, or give one to a crystal that really has none."], "caution": "Some of these results are doubtful; see the notes after them.", "structure": {"cell": {"a": 5.484, "b": 5.484, "c": 12.732}, "sites": [["Sr", "2a", 0, 0, 0], ["Sr", "2a", 0, 0, 0.2835], ["Sr", "2b", 0.5, 0, 0.4977], ["Fe", "2a", 0, 0, 0.6352], ["Fe", "2b", 0.5, 0, 0.1382], ["Ac", "2b", 0.5, 0, 0.7845], ["O", "2a", 0, 0, 0.4803], ["O", "2a", 0, 0, 0.8026], ["O", "2b", 0.5, 0, 0.3021], ["O", "2b", 0.5, 0, 0.9783], ["O", "8f", 0.2537, 0.2493, 0.1415]], "relaxed_in": "r²SCAN+U (U = 2.5 eV on Fe)", "starting_structure": "a guess, made by putting other elements into another crystal's structure, and relaxing or resizing it with learned potentials"}, "values": {"refractive_index_at_long_wavelengths": 2.96, "electronic_permittivity": 8.79, "refractive_index_at_589_nm": 1.99, "refractive_index_at_589_nm_by_polarisation": {"along a": 1.55, "along b": 1.65, "along c": 2.59}, "birefringence_at_long_wavelengths": 0.99, "birefringence_at_589_nm": 1.041, "abbe_number": null, "onset_of_direct_absorption_at_1_per_μm_eV": 0.96, "onset_above_band_gap_eV": 0.03, "onset_of_direct_absorption_at_10_per_μm_eV": 0.99, "direct_absorption_at_589_nm_per_μm": 5.2, "efficiency_of_an_ideal_solar_cell_0.5_μm_thick_by_direct_absorption_percent": 29.9}, "ground_state": {"method": "r²SCAN+U", "program": "dft", "energy_above_hull_meV_per_atom": 4, "magnetic_order": "antiferromagnetic"}, "notes_on_the_results": {"notes": ["Every transition is moved up by 0.51 eV, which makes the least direct gap 0.96 eV, as in HSE06. The band gap in HSE06 is 0.93 eV, and without phonons nothing is absorbed between the two.", "The transition across r²SCAN+U's least direct gap is weak: its Kane energy 2|p|²/m is 0.13 eV, as a mean over polarisations (0.39 along a, 0.00 along b and 0.00 along c). No transition at that point up to 3.0 eV higher has a mean Kane energy of 1 eV. But absorption is strong just above that gap, so the transition across the least direct gap doesn't describe the edge.", "Some polarisation reaches 1 per μm at 0.96 eV, and at 1.70 eV all of them do, a spread of 0.75 eV. By axis, it is first reached at 0.96 eV along a, 0.96 eV along b and 1.70 eV along c.", "Up to 8 eV, the mean ε₂, smoothed by 0.1 eV, has peaks of 15 at 1.1 eV, 1.5 at 2.3 eV, 3.8 at 3.9 eV and 3.6 at 7.6 eV.", "Light of 589 nm lies above the direct gap, so the index there is the real part of a complex one, which we haven't tested and which can change fast with the wavelength. The mean index rises by 0.4402 from 656 to 486 nm, for an Abbe number of 2.3, which doesn't count, since the crystal absorbs at or near those wavelengths.", "Sunlight (AM1.5G) offers 51.8 mA/cm² above the band gap of 0.93 eV, of which a film 500 nm thick on a mirror, with no reflection at its front, absorbs 50.5. With only the radiative loss of a perfect absorber with that gap, a film's efficiency would be 29.9%. That is as uncertain as the absorption near the edge.", "The shift exceeds the gap that it corrects, so the strength of the absorption near the edge is uncertain. Where that absorption is strong, the index is uncertain too, even at long wavelengths. In a magnet one shift for all transitions is crude, and those within an ion's own shell, which colour many such crystals, are missing. Its magnetic order, with its orbitals, has less symmetry than the given structure, and so adds to any difference between polarisations. Domains, or warmth, would average that part out.", "The remaining notes are on the crystal's structure and ground state.", "In its magnetic order, a distortion shifts atoms by up to 0.07 Å, which is averaged out in the structure that is given."]}, "run_times": {"this_property": ["HSE06 single point with band energies, 2 runs (56 atoms, 6 k-points, bands at 3 k-points, spin-polarised): 2.8 to 3.1 min each on 32 vCPUs (Intel Xeon).", "PBEsol+U single point, 6 runs (56 atoms, 4 k-points, spin-polarised): 64 s to 1.7 min each on 4 vCPUs, summing to 8.5 min.", "PBEsol+U search for the lowest filling of the orbitals (56 atoms, 4 k-points, spin-polarised, light settings): 73 s on 4 vCPUs (Intel Xeon).", "r²SCAN+U single point with independent-particle optics, 2 runs (56 atoms, 144 k-points, spin-polarised): 14 min (1 k-point for the optics, 212 empty bands) and 4.5 h (312 empty bands, k·p interpolation between the k-points) on 32 vCPUs (Intel Xeon).", "Together these used 157 vCPU-hours."]}}